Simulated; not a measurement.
{"formula": "Ni2O(BO3)", "space_group": "Pnma", "property": "refractive index and optical absorption", "method": {"name": "r²SCAN+U by independent particles, moved to HSE06's gap, without excitons, local fields, phonons or spin–orbit coupling", "program": "dft", "known_error": "We have no test on magnets, and in our tests on 54 other crystals with direct gaps over 1.2 eV, it missed the refractive index measured below the gap by 3% on average."}, "notes": ["HSE06 can hold up moments and open a false gap in a compound that is really a metal, as many with one d electron or a mixed valence are.", "The onsets share the error of HSE06's gap. In our tests on 44 magnetic insulators of 3d metals, HSE06 missed the measured gap, mostly an edge of absorption, by 0.7 eV on average, and was usually too wide.", "The remaining notes are on the crystal's structure and ground state.", "In our tests on oxides of divalent Mn or Ni, the gap in r²SCAN with a U was mostly too narrow, by up to 1.8 eV.", "r²SCAN+U can choose the wrong magnetic order, or give one to a crystal that really has none."], "caution": "Some of these results are doubtful; see the notes after them.", "values": {"refractive_index_at_long_wavelengths": 2.85, "electronic_permittivity": 8.14, "refractive_index_at_589_nm": 2.21, "refractive_index_at_589_nm_by_polarisation": {"along a": 2.56, "along b": 2.18, "along c": 2.1}, "birefringence_at_long_wavelengths": 1.284, "birefringence_at_589_nm": 0.321, "abbe_number": null, "onset_of_direct_absorption_at_1_per_μm_eV": 1.44, "onset_above_band_gap_eV": 0.01, "onset_of_direct_absorption_at_10_per_μm_eV": 1.45, "direct_absorption_at_589_nm_per_μm": 34, "efficiency_of_an_ideal_solar_cell_0.5_μm_thick_by_direct_absorption_percent": 32.5}, "structure": {"cell": {"a": 9.103, "b": 3.056, "c": 9.162}, "sites": [["Ni", "4c", 0.1116, 0.25, 0.1951], ["Ni", "4c", 0.1217, 0.25, 0.5631], ["B", "4c", 0.1581, 0.25, 0.8735], ["O", "4c", 0.0125, 0.25, 0.3877], ["O", "4c", 0.0108, 0.25, 0.8706], ["O", "4c", 0.2355, 0.25, 0.004], ["O", "4c", 0.2367, 0.25, 0.7434]], "relaxed_in": "r²SCAN+U (U = 2.4 eV on Ni)", "starting_structure": "a calculated one from the Alexandria database"}, "ground_state": {"method": "r²SCAN+U", "program": "dft", "energy_above_hull_meV_per_atom": 10, "magnetic_order": "antiferromagnetic"}, "notes_on_the_results": {"notes": ["Every transition is moved up by 0.91 eV, which makes the least direct gap 1.44 eV, as in HSE06. That is also its band gap, to within 0.02 eV.", "The transition across r²SCAN+U's least direct gap is weak: its Kane energy 2|p|²/m is 0.14 eV, as a mean over polarisations (0.00 along a, 0.00 along b and 0.41 along c). No transition at that point up to 3.0 eV higher has a mean Kane energy of 1 eV. But absorption is strong just above that gap, so the transition across the least direct gap doesn't describe the edge.", "The polarisations' onsets lie close together: their spread, from where one reaches 1 per μm to where all do, is 0.02 eV.", "Up to 8 eV, the mean ε₂, smoothed by 0.1 eV, has peaks of 15 at 1.6 eV, 3.5 at 3.2 eV and 3.5 at 5.6 eV.", "Light of 589 nm lies above the direct gap, so the index there is the real part of a complex one, which we haven't tested and which can change fast with the wavelength. The mean index doesn't rise from 656 nm to 486, where it is 2.37 and 1.70, so it has no Abbe number.", "Sunlight (AM1.5G) offers 31.7 mA/cm² above the band gap of 1.43 eV, of which a film 500 nm thick on a mirror, with no reflection at its front, absorbs 31.2. With only the radiative loss of a perfect absorber with that gap, a film's efficiency would be 32.5%. That is as uncertain as the absorption near the edge.", "The shift exceeds the gap that it corrects, so the strength of the absorption near the edge is uncertain. Where that absorption is strong, the index is uncertain too, even at long wavelengths. In a magnet one shift for all transitions is crude, and those within an ion's own shell, which colour many such crystals, are missing. Its magnetic order, with its orbitals, has less symmetry than the given structure, and so adds to any difference between polarisations. Domains, or warmth, would average that part out.", "The order of its spins splits polarisations that the given structure makes alike, so the spread of the onsets is unsure, and the birefringence may owe something to that order.", "The remaining notes are on the crystal's structure and ground state.", "The pattern of the opposed spins is in doubt, since the order that was lowest in rougher runs seems to lack a change of structure by which the ground state gained.", "In its magnetic order, a distortion strains the crystal by up to 2.0% and shifts atoms by up to 0.08 Å, which is averaged out in the structure that is given."]}, "run_times": {"this_property": ["HSE06 single point with band energies (56 atoms, 16 k-points, bands at 9 k-points, spin-polarised): 2.0 min on 32 vCPUs (AMD EPYC).", "r²SCAN+U single point with independent-particle optics (56 atoms, 200 k-points, 100-point k-mesh for the optics, 461 bands, k·p interpolation between the k-points, spin-polarised): 5.0 min on 16 vCPUs (AMD EPYC).", "r²SCAN+U single point with independent-particle optics (56 atoms, 200 k-points, 1 k-point for the optics, 146 empty bands, spin-polarised): 15 min on 16 vCPUs (AMD EPYC).", "Together these used 6.5 vCPU-hours."]}}